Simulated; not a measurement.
{"formula": "C15H12AgF3N4O3S", "space_group": "P-1", "property": "orbital make-up of the electronic states", "method": {"name": "r²SCAN+rVV10, with Löwdin's projections of the states", "program": "our DFT code", "known_error": "In our tests on 61 crystals, our DFT code and VASP agreed within 0.05 eV on a centre and 1 point on a share nine times in ten, but another choice of orbitals often changes a share by 10 to 60% of itself, and typically moves a centre by 0.1 eV, or by 0.3 for an early metal's d and 0.7 for a metal's p."}, "notes": ["Our DFT code projects the states on free atoms' orbitals, made orthogonal by Löwdin's method, and our own script averages over energy, so counts and shares are approximate.", "A shell's centre is the mean energy of the middle 80% of its filled states, over all its element's atoms, and its marks are the means around their 10% and 90% points. Its count includes its share of the bonds, so a formally empty shell has one too.", "Energies are from the valence-band top, and states are counted down to −12 eV. A shell may have gaps between its marks, so its centre is a mean and needn't be a level. Weight in a distant band can pull a mark far out, and the centre too.", "The shares of the highest filled and the lowest empty state are means over any states that are degenerate with them. Those within 0.3 eV can differ, since a flatter band nearby can outweigh that state.", "The rest of the states lies in shells that aren't named, such as most elements' outer s, or in no orbital, as between the atoms. Most metals' empty p shells aren't projected on, so their neighbours' counts and shares take in part of that weight.", "The remaining notes are on the crystal's structure and ground state.", "r²SCAN+rVV10 puts Cu's and Ag's filled d levels too high, so such a compound's gap is typically 0.6 to 1.1 eV too narrow, and can close."], "caution": "Some of these results are doubtful; see the notes after them.", "structure": {"cell": {"a": 9.538, "b": 9.635, "c": 10.759, "alpha": 110.38, "beta": 110.33, "gamma": 91.51}, "sites": [["Ag", "2i", 0.145, 0.2696, 0.0117], ["C", "2i", 0.084, 0.942, 0.3105], ["C", "2i", 0.1065, 0.1838, 0.4995], ["C", "2i", 0.1471, 0.0406, 0.4555], ["C", "2i", 0.1656, 0.2769, 0.6427], ["C", "2i", 0.2206, 0.555, 0.4035], ["C", "2i", 0.2478, 0.9938, 0.558], ["C", "2i", 0.2544, 0.8916, 0.9874], ["C", "2i", 0.2389, 0.5855, 0.2912], ["C", "2i", 0.2666, 0.2309, 0.746], ["C", "2i", 0.3071, 0.0878, 0.7006], ["C", "2i", 0.3376, 0.6032, 0.5361], ["C", "2i", 0.3755, 0.6685, 0.3153], ["C", "2i", 0.4027, 0.2735, 0.3075], ["C", "2i", 0.4748, 0.6845, 0.5594], ["C", "2i", 0.4924, 0.7176, 0.4479], ["O", "2i", 0.1361, 0.6779, 0.7316], ["O", "2i", 0.1906, 0.6083, 0.9393], ["O", "2i", 0.3992, 0.6845, 0.8833], ["N", "2i", 0.0324, 0.8596, 0.1917], ["N", "2i", 0.1264, 0.5276, 0.155], ["N", "2i", 0.3009, 0.2409, 0.1995], ["N", "2i", 0.3191, 0.3206, 0.8896], ["H", "2i", 0.0282, 0.2202, 0.4209], ["H", "2i", 0.0199, 0.5036, 0.1505], ["H", "2i", 0.1152, 0.49, 0.3844], ["H", "2i", 0.1315, 0.5851, 0.0931], ["H", "2i", 0.1333, 0.3869, 0.6759], ["H", "2i", 0.278, 0.8831, 0.5243], ["H", "2i", 0.3249, 0.5789, 0.6227], ["H", "2i", 0.3089, 0.4304, 0.9133], ["H", "2i", 0.3843, 0.0506, 0.7788], ["H", "2i", 0.3884, 0.6932, 0.2285], ["H", "2i", 0.402, 0.2191, 0.5336], ["H", "2i", 0.4169, 0.303, 0.9555], ["S", "2i", 0.2438, 0.6954, 0.8715], ["F", "2i", 0.1159, 0.9247, 0.97], ["F", "2i", 0.3295, 0.9126, 0.1249], ["F", "2i", 0.3282, 0.9849, 0.9547]], "relaxed_in": "r²SCAN+rVV10", "starting_structure": "a measured one from the Crystallography Open Database"}, "values": {"filled_shells": {"Ag 4d": {"electrons_per_atom": 9.8, "centre_eV": -1.86, "lower_mark_eV": -4.2, "upper_mark_eV": -0.8}, "C 2p": {"electrons_per_atom": 2.7, "centre_eV": -5.29, "lower_mark_eV": -10.2, "upper_mark_eV": -1.4}, "O 2p": {"electrons_per_atom": 4.8, "centre_eV": -3.87, "lower_mark_eV": -7.5, "upper_mark_eV": -1.8}, "N 2p": {"electrons_per_atom": 3.9, "centre_eV": -5.07, "lower_mark_eV": -8.7, "upper_mark_eV": -1.2}, "H 1s": {"electrons_per_atom": 0.6, "centre_eV": -6.58, "lower_mark_eV": -10.3, "upper_mark_eV": -3.6}, "S 3p": {"electrons_per_atom": 1.4, "centre_eV": -7.03, "lower_mark_eV": -10.5, "upper_mark_eV": -5.1}, "F 2p": {"electrons_per_atom": 5.1, "centre_eV": -6.71, "lower_mark_eV": -10.2, "upper_mark_eV": -4.7}}, "shares_within_0.3_eV_of_the_valence_band_top_percent": {"C 2p": 41, "N 2p": 37, "Ag 4d": 18, "the rest": 4}, "shares_within_0.3_eV_of_the_conduction_band_bottom_percent": {"C 2p": 71, "N 2p": 19, "Ag 4d": 1, "the rest": 8}, "shares_of_the_highest_filled_state_percent": {"C 2p": 40, "N 2p": 38, "Ag 4d": 18, "the rest": 3}, "shares_of_the_lowest_empty_state_percent": {"C 2p": 72, "N 2p": 18, "the rest": 10}}, "ground_state": {"method": "r²SCAN+rVV10", "program": "our DFT code", "energy_above_hull_meV_per_atom": 295, "magnetic_order": "none"}, "notes_on_the_results": {"notes": ["What a shell has below the lowest energy that is counted, as in the 2s bands of N, O and F, is left out, so its count can be short. That limit may run through a band here, so the marks and centres of C 2p, H 1s, S 3p and F 2p may depend on it.", "The remaining notes are on the crystal's structure and ground state.", "The crystal's relaxation moved far from the starting structure.", "Its volume ends 9% smaller than in the measured structure from which it began. The calculation leaves out thermal and zero-point expansion."]}, "run_times": {"this_property": ["Our DFT code, r²SCAN+rVV10 single point with density of states (78 atoms, 3×3×3 k-mesh, 294-point k-mesh for the density of states): 9.0 min on 16 vCPUs (AMD EPYC)."]}}